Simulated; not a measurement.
{"formula": "Ta5Sn2Si", "space_group": "I4/mcm", "property": "orbital make-up of the electronic states", "method": {"name": "r²SCAN, with Löwdin's projections of the states", "program": "our DFT code", "known_error": "In our tests on 61 crystals, our DFT code and VASP agreed within 0.05 eV on a centre and 1 point on a share nine times in ten, but another choice of orbitals often changes a share by 10 to 60% of itself, and typically moves a centre by 0.1 eV, or by 0.3 for an early metal's d and 0.7 for a metal's p."}, "notes": ["Our DFT code projects the states on free atoms' orbitals, made orthogonal by Löwdin's method, and our own script averages over energy, so counts and shares are approximate.", "A shell's centre is the mean energy of the middle 80% of its filled states, over all its element's atoms, and its marks are the means around their 10% and 90% points. Its count includes its share of the bonds, so a formally empty shell has one too.", "Energies are from the Fermi level, and states are counted down to −17 eV. A shell may have gaps between its marks, so its centre is a mean and needn't be a level. Weight in a distant band can pull a mark far out, and the centre too.", "Densities of states are of both spins, and are converged to about 5%, except beside narrow peaks and in dips. Those at the Fermi level are averaged over about 0.1 eV, so beside a steep edge they take in its tail.", "The rest of the states lies in shells that aren't named, such as most elements' outer s, or in no orbital, as between the atoms. Most metals' empty p shells aren't projected on, so their neighbours' counts and shares take in part of that weight.", "These states are calculated without spin–orbit coupling, which would split Sn 5p and Ta 5d.", "The remaining notes are on the crystal's structure and ground state.", "r²SCAN puts grey tin, the reference for Sn, about 0.1 eV per atom too far below white tin, the metal (against the real difference in Mehl et al., arXiv:2010.07168). So a metal's formation energy can be about 0.1 eV too high for each Sn atom, as our fit to measured intermetallics also finds, with a wide scatter. That changes its energy above the hull only where elemental Sn is a competing phase."], "values": {"filled_shells": {"Ta 5d": {"electrons_per_atom": 4.2, "centre_eV": -2.46, "lower_mark_eV": -5.9, "upper_mark_eV": -0.6}, "Sn 5s": {"electrons_per_atom": 1.2, "centre_eV": -8.82, "lower_mark_eV": -10.2, "upper_mark_eV": -5.0}, "Sn 5p": {"electrons_per_atom": 2.9, "centre_eV": -3.85, "lower_mark_eV": -6.5, "upper_mark_eV": -1.7}, "Si 3p": {"electrons_per_atom": 2.9, "centre_eV": -4.55, "lower_mark_eV": -8.2, "upper_mark_eV": -2.3}}, "states_at_the_fermi_level_per_eV_per_atom": 0.43, "mean_states_per_eV_per_atom_in_ranges_from_the_fermi_level": {"−1.5 to 0 eV": 0.59, "−0.3 to 0 eV": 0.53, "0 to 0.3 eV": 0.37, "0 to 1.5 eV": 0.52}, "shares_at_the_fermi_level_percent": {"Ta 5d": 80, "Sn 5p": 7, "Si 3p": 2, "Sn 5s": 1, "the rest": 10}, "states_at_the_fermi_level_per_eV_per_atom_of_its_element": {"Ta 5d": 0.55, "Sn 5s": 0.014, "Sn 5p": 0.12, "Si 3p": 0.062}}, "structure": {"cell": {"a": 10.528, "c": 5.15}, "sites": [["Ta", "4b", 0, 0.5, 0.25], ["Ta", "16k", 0.0691, 0.2122, 0], ["Sn", "8h", 0.1695, 0.6695, 0], ["Si", "4a", 0, 0, 0.25]], "relaxed_in": "r²SCAN", "starting_structure": "a guess, made by putting other elements into another crystal's structure, and relaxing or resizing it with learned potentials"}, "ground_state": {"method": "r²SCAN", "program": "our DFT code", "energy_above_hull_meV_per_atom": 50, "magnetic_order": "none"}, "notes_on_the_results": {"notes": ["Within 1.5 eV of the Fermi level the density of states, per eV and atom and averaged over about 0.1 eV, is highest (1.02) at the lower end of that range. Within 1.5 eV of the Fermi level it is lowest (0.36) at +0.20 eV."]}, "run_times": {"this_property": ["Our DFT code, r²SCAN single point with density of states (16 atoms, 8×8×8 k-mesh, 14×14×14 k-mesh for the density of states): 73 s on 16 vCPUs (Intel Xeon)."]}}